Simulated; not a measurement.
{"formula": "CuGaSe2", "space_group": "I-42d", "property": "self-trapping of a carrier as a small polaron", "of": {"carrier": "hole"}, "method": {"name": "r²SCAN supercell at one k-point, searched from several distortions in PBEsol, with the carrier's self-interaction avoided by taking its energy from an orbital of the distorted, neutral cell and its forces from a run with a twentieth of it", "program": "VASP 6.6.1, with our DFT code for the permittivities", "known_error": "In 34 cases in oxides and halides, of which only three were free holes, it agreed with measurement on whether a carrier traps itself."}, "notes": ["A starting distortion around a single atom was calculated for Cu and Se, and for no other element.", "The remaining notes are on the crystal's structure and ground state.", "r²SCAN puts Cu's and Ag's filled d levels too high, so such a compound's gap is typically 0.6 to 1.1 eV too narrow, and can close."], "structure": {"cell": {"a": 5.608, "c": 11.099}, "sites": [["Cu", "4a", 0, 0, 0], ["Ga", "4b", 0, 0, 0.5], ["Se", "8d", 0.2464, 0.25, 0.125]], "relaxed_in": "r²SCAN", "starting_structure": "a measured one from the Crystallography Open Database"}, "values": {"trapping_energy_eV": 0.0}, "ground_state": {"method": "r²SCAN", "program": "our DFT code", "energy_above_hull_meV_per_atom": 0, "magnetic_order": "none"}, "notes_on_the_results": {"notes": ["The supercell has 48 atoms, and its images lie 10.5 Å apart. In that cell, at one mean-value k-point, away from Γ, VASP relaxed five starting distortions with PBEsol, in which none bound the hole, and then the likeliest of them with r²SCAN. In r²SCAN, at that k-point, the undistorted cell's highest filled orbital is 58% on Cu and 37% on Se, counting only what lies within spheres about the atoms.", "No self-trapped hole was found. From the likeliest starting structure it spread too far to count as localised in both functionals, even when the forces that it exerts on the atoms were artificially increased. So the trapping energy is given as 0. A large polaron, wider than the cell, isn't ruled out."]}, "run_times": {"this_property": ["Our DFT code, r²SCAN single point (8 atoms, 75 k-points): 12 s on 4 vCPUs (Intel Xeon).", "Our DFT code, r²SCAN DFPT Γ-point phonons, permittivity and Born charges with their ground state (8 atoms, 245 k-points, 245-point k-mesh for the density and further k-points of its own for the field's response): 2.4 min on 16 vCPUs (Intel Xeon)."]}}